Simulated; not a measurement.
{"formula": "K2ZnCr4O14·2H2O", "space_group": "P-1", "property": "band gap under pressure", "method": {"name": "r²SCAN, from cells of slightly less and more volume with the shape and atoms relaxed, at 0 K", "program": "dft", "known_error": "In our tests of r²SCAN on nine mostly stiff crystals without moments, the gap's dE/d ln V was on average 1.0 eV from the measured one and its dE/dP 7 meV per GPa, though a soft crystal's error per GPa can be many times that."}, "notes": ["The remaining notes are on the crystal's structure and ground state.", "In a chromate or an alkali metal's vanadate, the gap in r²SCAN can be too wide, as four were by 15 to 23% in our tests."], "caution": "Some of these results are doubtful; see the notes after them.", "structure": {"cell": {"a": 6.731, "b": 7.709, "c": 7.868, "alpha": 88.41, "beta": 80.95, "gamma": 64.11}, "sites": [["K", "2i", 0.2953, 0.2568, 0.3266], ["Zn", "1a", 0, 0, 0], ["Cr", "2i", 0.2552, 0.7972, 0.3388], ["Cr", "2i", 0.2776, 0.4964, 0.8408], ["O", "2i", 0.0291, 0.788, 0.4264], ["O", "2i", 0.151, 0.478, 0.6924], ["O", "2i", 0.166, 0.7132, 0.9259], ["O", "2i", 0.2045, 0.9516, 0.1863], ["O", "2i", 0.2426, 0.0475, 0.8323], ["O", "2i", 0.2815, 0.3407, 0.9831], ["O", "2i", 0.37, 0.8565, 0.4748], ["O", "2i", 0.4418, 0.5628, 0.2516], ["H", "2i", 0.1813, 0.0995, 0.7276], ["H", "2i", 0.2595, 0.1525, 0.8872]], "relaxed_in": "r²SCAN", "starting_structure": "a measured one from the Crystallography Open Database"}, "values": {"gap_slope_with_pressure_meV_per_GPa": -21.0, "gap_slope_with_log_volume_eV": 0.54, "least_direct_gap_slope_with_log_volume_eV": 0.63, "hydrostatic_bulk_modulus_GPa": 25.9}, "ground_state": {"method": "r²SCAN", "program": "dft", "energy_above_hull_meV_per_atom": 0, "band_gap_eV": 2.89, "magnetic_order": "none"}, "notes_on_the_results": {"notes": ["With 2% less and more volume (steps of 0.02 in ln V), and the shape and atoms relaxed, the pressure changes by +0.56 and −0.48 GPa, which is a bulk modulus of 25.9 GPa. Each 1% of volume changes a by 0.52%, b by 0.17% and c by 0.41%, and the angles too.", "The r²SCAN gap changes by −11 meV when squeezed and by +11 meV when stretched, so dE/d ln V is 0.54 eV and dE/dP is −21.0 meV per GPa.", "The least direct gap changes by −14 meV when squeezed and by +11 meV when stretched, so its dE/d ln V is 0.63 eV and its dE/dP is −24.4 meV per GPa.", "A slope of under 1 eV in the volume is within the method's error, so even its sign is unsure."]}, "run_times": {"this_property": ["r²SCAN relaxation in a fixed cell, 11 runs (27 atoms, 120 k-points): from 25 s (2 steps) to 75 s (8 steps) on 16 vCPUs (AMD EPYC), summing to 8.2 min.", "r²SCAN single point with band energies, 3 runs (27 atoms, 36 k-points, bands at 76 k-points): 12 to 16 s each on 16 vCPUs (AMD EPYC), summing to 42 s.", "Together these used 2.4 vCPU-hours."]}}